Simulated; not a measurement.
{"fragment": "SiHCl3", "formula": "SiHCl3", "face": "hexagonal MoSi₂(10-11)", "about": "Part of a network of reactions for the thermal atomic layer deposition of MoSi2 on itself. The slab was cut from the crystal at rev-vdW-DF2's lattice (a = 4.612, c = 6.600 Å), and is 6.8 Å thick, with its lowest 45% of atoms held and Si outermost. In rev-vdW-DF2 it had the lowest surface energy, by only 0.7%, of 24 endings of 6 low-index faces that aren't polar, each in its smallest cell, at chemical potentials midway between those of the film's equilibria with its two neighbouring solids. In rev-vdW-DF2's tests of this slab with Cl, CO and an adatom, a finer k-mesh than the energies' moved an energy of adsorption by up to 0.02 eV (1.5%), a wider cell (where the site was the same) by 0.02 eV (1.3%), and more held layers by 0.03 eV (2.0%), where the percentages are of those energies' mean size. The solid MoSi2 of a cycle's reactions is the usual form, against which this one's static energy is +0.028 eV an atom in rev-vdW-DF2. The film is taken to be this form of the crystal, though it may grow in another, or be amorphous.", "method": "Plane-wave PAW DFT. rev-vdW-DF2 made the structures and vibrations, from starts that learned potentials proposed, and r²SCAN+rVV10, optB88-vdW and RPBE are single points on those structures. optB88-vdW is close kin to rev-vdW-DF2, so their agreement shows little, and RPBE has no dispersion, so it binds large fragments too weakly. A star marks what is adsorbed. Each fragment is alone in its cell on a clean face, where a film that grows is crowded and rough. Energies are electronic, with no zero-point energy unless they say so. The slab is Mo18Si42, with its lowest 27 atoms held, in a cell of 1.07 nm² by 25 Å, with a dipole correction. Its k-mesh is 2×2 shifted for structures and 3×3 for energies, which are extrapolated from a Gaussian smearing of 0.2 eV. Each energy had a search for lower electronic states. rev-vdW-DF2's also tested for a magnet, and the other methods have spin only where it found one. Free molecules and solids were relaxed in rev-vdW-DF2 too, in cells and meshes of their own, and each method has one cutoff for them and the slab. Atoms count as bonded within 1.22 times the sum of their covalent radii plus 0.1 Å, and hollows of different stacking aren't told apart. Wavenumbers are with the slab held still, so by the reduced mass the stretch of a bond to one of its atoms is too low, by up to about half where that atom is much the lighter.", "search": "The learned potential PET-MAD relaxed 112 starts, which were made by bringing the free molecule down onto the face, so a form that lies behind a barrier isn't among them. It then tried 64 changes to the lowest. Another learned potential relaxed 144 more starts. DFT relaxed 5 of the proposed structures.", "known_errors": ["Against 9 binding energies of H, O and small molecules on Ru, Rh and Ir, derived from measurements, the mean absolute error was 0.33 eV (29% of the mean size) in rev-vdW-DF2, 0.49 (43%) in r²SCAN+rVV10, 0.33 (29%) in optB88-vdW and 0.29 (25%) in RPBE. In rev-vdW-DF2, all of them were too strong. RPBE's error is mostly that of NH₃ and two alkanes, which it binds too weakly or not at all. In rev-vdW-DF2, 7 differences between them of over 0.2 eV (0.61 on average) were 25% off, and 100% had the right sign. So rev-vdW-DF2 missed our pass mark (0.2 eV and 25%, with differences under 50% off and 85% right in sign). Trends between faces are barely tested. No measured case had a halogen, a precursor or a large ligand, or was on Mo or a compound.", "A random 75 early fragments were searched again, about three times as hard and from another seed. In rev-vdW-DF2 that found a state over 0.1 eV lower (3% of a mean formation energy) in 6 of them, by at most 0.8 eV. The larger ones among them had had about 50 to 65 starts on PET-MAD, where later ones have 112."], "adsorption_energy_eV": {"reaction": "SiHCl3(g) → SiHCl3*", "rev-vdW-DF2": -0.41, "r²SCAN+rVV10": -0.42, "optB88-vdW": -0.52, "RPBE": 0.22, "range": "0.74 eV, 189% of their mean size (0.11 eV without RPBE)", "signs": "differ, but only by RPBE's"}, "formation_energy_eV": {"reaction": "3 HCl(g) + SiH4(g) → SiHCl3* + 3 H2(g)", "rev-vdW-DF2": -2.83, "r²SCAN+rVV10": -2.96, "optB88-vdW": -3.02, "RPBE": -1.92, "range": "1.10 eV, 41% of their mean size (0.19 eV without RPBE)", "signs": "agree"}, "desorption": {"about": "Whole, by detailed balance with an ideal gas, assuming that every collision sticks with no barrier, on 15 sites a nm². It may react sooner. The adsorbate's atoms vibrate harmonically on a rigid slab, with imaginary modes and those under 50 cm⁻¹ raised to that, which understates the entropy of what is loosely bound.", "°C": [200, 300, 400], "rev-vdW-DF2_zero_point_change_on_adsorbing_eV": 0.02, "free_energy_of_adsorption_at_10_Pa_eV": {"rev-vdW-DF2": [0.78, 1.01, 1.24], "r²SCAN+rVV10": [0.77, 1.0, 1.23], "optB88-vdW": [0.67, 0.9, 1.13]}, "log10_rate_constant_per_s": {"rev-vdW-DF2": [12.1, 12.7, 13.0], "r²SCAN+rVV10": [12.0, 12.6, 13.0], "optB88-vdW": [11.0, 11.7, 12.2], "range": [1.1, 1.0, 0.8]}, "unbound_at_this_structure_or_too_weakly_bound_for_a_rate_in": ["RPBE"]}, "in_rev-vdW-DF2": {"bonded": "no bond to the slab", "bonds_to_the_slab_Å": "none, and the nearest contact is 3.51 Å", "own_bonds_Å": {"Cl1–Si2": 2.04, "Si2–H3": 1.48, "Si2–Cl4": 2.05, "Si2–Cl5": 2.05}, "bader_charge_e": -0.04, "bader_charges_e": {"Cl1": -0.74, "Si2": 2.8, "H3": -0.61, "Cl4": -0.75, "Cl5": -0.74}, "work_function_eV": {"clean": 5.07, "with_it": 4.7}, "largest_move_of_a_slab_atom_Å": 0.01, "wavenumbers_cm-1": "13 16 23 37 43 47 163 164 235 466 557 566 764 770 2233", "poses_and_their_eV_above_it_on_the_structures_mesh": [["no bond to the slab", 0.0], ["no bond to the slab", 0.02]], "structure_Å": "Cl1 0.00 0.00 3.32; Si2 1.49 -1.36 3.64; H3 1.67 -1.56 5.09; Cl4 1.00 -3.14 2.76; Cl5 3.24 -0.66 2.84"}, "run_times": ["a search for a fragment's poses with the learned potential PET-MAD (65 atoms): 316 s on 16 vCPUs (AMD EPYC).", "relaxations with a learned potential, and not DFT (65 atoms): 16 s on one shared H100.", "rev-vdW-DF2 relaxation of a slab, 6 runs (60 to 65 atoms): 35 to 394 s each on 16 vCPUs (AMD EPYC, Intel Xeon).", "rev-vdW-DF2 single point on a slab, with a search for lower electronic states, 3 runs (60 to 65 atoms): 21 to 242 s each on 16 vCPUs (AMD EPYC, Intel Xeon).", "r²SCAN+rVV10 single point on a slab, with a search for lower electronic states, 2 runs (60 to 65 atoms): 64 to 94 s each on 16 vCPUs (AMD EPYC, Intel Xeon).", "optB88-vdW single point on a slab, with a search for lower electronic states, 2 runs (60 to 65 atoms): 31 to 38 s each on 16 vCPUs (AMD EPYC, Intel Xeon).", "RPBE single point on a slab, with a search for lower electronic states, 2 runs (60 to 65 atoms): 28 to 33 s each on 16 vCPUs (AMD EPYC, Intel Xeon).", "rev-vdW-DF2 force constants of an adsorbate by finite differences in the DFT code (65 atoms): 241 s on 16 vCPUs (AMD EPYC)."]}